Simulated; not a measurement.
{"material": "amorphous InLaO₃ on 4H-SiC", "family": "amorphous insulators on GaN and silicon carbide", "design": {"channel": "4H-SiC", "host": "La", "guest": "In", "share": 0.5, "nitrogen": 0}, "what": "one periodic stack of amorphous InLaO₃ and 4H-SiC(0001), with two interfaces", "formula": "In19La19C120H24O69Si120", "method": "Quenched from the melt with the learned potential PET-MAD, and partly relaxed in r²SCAN with the channel's inner planes held. The barriers use this stack's line-up, HSE06 edges for the channel, and dielectric-dependent PBE0 edges for the vibrating glass. The channel is two mirrored halves, whose backs are capped with hydrogen and face each other across a gap.", "check_against_measurements": {"summary": "Barriers for holes were compared with 18 photoemission values from three groups, mostly of simple oxides on GaN. A change of insulator within one group's values was 0.63 eV off, against 1.03 eV for predicting no change, but among the metal oxides alone it was hardly better than predicting no change. Barriers for electrons failed the same check (1.6 eV off, no better than no change), and oxynitrides, the interface's own dipole and the other properties are unchecked.", "properties": {"barrier for holes": {"bar": "missed, with an error in a change of 0.63 eV, where 0.5 was allowed and predicting no change gives 1.03", "least_change_taken_as_resolved": "0.65 eV"}}, "failed": {"barrier for electrons": "an error in a change of 1.63 eV, against a bar of 0.50 and 1.60 for predicting no change"}}, "known_limit": "Against 12 measured cases on GaN and SiC, ten of this method's conduction edges were within about 0.8 eV, as often high as low. MgO's was about 3 eV too low, and that of an oxide of Al and Ti 1.5 eV too high. So a change in the barrier for electrons between insulators was no better than predicting none.", "caveats": ["By our own rule, a cell is partly crystallised if its cations' strongest Bragg peak is over half a perfect crystal's. Glassy ones have 0.15 to 0.4 of it, and some lie between.", "The hybrid's gaps of these glasses can miss those of real films by about 2 eV either way. Silica's is 9.9 eV against a measured 8.9 (Afanas'ev and Stesmans, 2000), and MgO's barriers on GaN are 2.3 eV for holes and 0.1 for electrons, against a measured 1.2 and 2.8 (Supardan and colleagues, 2019)."], "quench_ps": 13.8, "partly_crystallised": false, "strongest_bragg_peak_of_the_cations": 0.398, "barriers_ev": {"electrons": null, "holes": null}, "r2scan_gap_at_one_k_point_ev": 0.018, "largest_force_left_ev_angstrom": 0.068, "structure_from_learned_potential": {"lattice_angstrom": [[9.228, 5.328, 0.0], [-9.228, 5.328, 0.0], [0.0, 0.0, 45.846]], "sites_fractional": [["Si", 0.0011, 0.5039, 0.5976], ["Si", 0.1625, 0.8334, 0.5988], ["Si", 0.9998, 0.002, 0.5992], ["Si", 0.1667, 0.3356, 0.5984], ["Si", 0.3356, 0.6715, 0.6005], ["Si", 0.3343, 0.1691, 0.5984], ["Si", 0.5004, 0.5016, 0.597], ["Si", 0.6666, 0.8346, 0.5979], ["Si", 0.4998, 0.0032, 0.5975], ["Si", 0.6683, 0.3377, 0.5974], ["Si", 0.8308, 0.6705, 0.5975], ["Si", 0.8338, 0.1685, 0.5974], ["C", 0.1685, 0.6694, 0.5847], ["C", 0.3313, 0.0011, 0.5844], ["C", 0.1668, 0.1684, 0.5849], ["C", 0.3324, 0.5026, 0.5848], ["C", 0.5004, 0.8358, 0.5844], ["C", 0.5002, 0.3342, 0.5838], ["C", 0.6647, 0.6687, 0.5832], ["C", 0.834, 0.002, 0.5844], ["C", 0.6683, 0.1699, 0.5839], ["C", 0.8343, 0.5036, 0.5838], ["C", 0.999, 0.8368, 0.5841], ["C", 0.0003, 0.3354, 0.5842], ["Si", 0.1674, 0.6674, 0.5435], ["Si", 0.3325, 0.9999, 0.5433], ["Si", 0.1666, 0.1667, 0.5434], ["Si", 0.3329, 0.5008, 0.5435], ["Si", 0.4996, 0.8332, 0.5433], ["Si", 0.4999, 0.3332, 0.5429], ["Si", 0.6662, 0.6671, 0.5427], ["Si", 0.8335, 0.0001, 0.5431], ["Si", 0.667, 0.1671, 0.5429], ["Si", 0.8336, 0.5007, 0.543], ["Si", 0.0, 0.8342, 0.5432], ["Si", 0.0002, 0.3337, 0.543], ["C", 0.1667, 0.5, 0.5292], ["C", 0.3333, 0.8333, 0.5292], ["C", 0.1667, 1.0, 0.5292], ["C", 0.3333, 0.3333, 0.5292], ["C", 0.5, 0.6667, 0.5292], ["C", 0.5, 0.1667, 0.5292], ["C", 0.6667, 0.5, 0.5292], ["C", 0.8333, 0.8333, 0.5292], ["C", 0.6667, 1.0, 0.5292], ["C", 0.8333, 0.3333, 0.5292], ["C", 0.0, 0.6667, 0.5292], ["C", 0.0, 0.1667, 0.5292], ["Si", 0.1667, 0.5, 0.4879], ["Si", 0.3333, 0.8333, 0.4879], ["Si", 0.1667, 1.0, 0.4879], ["Si", 0.3333, 0.3333, 0.4879], ["Si", 0.5, 0.6667, 0.4879], ["Si", 0.5, 0.1667, 0.4879], ["Si", 0.6667, 0.5, 0.4879], ["Si", 0.8333, 0.8333, 0.4879], ["Si", 0.6667, 1.0, 0.4879], ["Si", 0.8333, 0.3333, 0.4879], ["Si", 0.0, 0.6667, 0.4879], ["Si", 0.0, 0.1667, 0.4879], ["C", 0.1667, 0.6667, 0.4741], ["C", 0.3333, 0.0, 0.4741], ["C", 0.1667, 0.1667, 0.4741], ["C", 0.3333, 0.5, 0.4741], ["C", 0.5, 0.8333, 0.4741], ["C", 0.5, 0.3333, 0.4741], ["C", 0.6667, 0.6667, 0.4741], ["C", 0.8333, 0.0, 0.4741], ["C", 0.6667, 0.1667, 0.4741], ["C", 0.8333, 0.5, 0.4741], ["C", 0.0, 0.8333, 0.4741], ["C", 0.0, 0.3333, 0.4741], ["Si", 0.1667, 0.6667, 0.433], ["Si", 0.3333, 0.0, 0.433], ["Si", 0.1667, 0.1667, 0.433], ["Si", 0.3333, 0.5, 0.433], ["Si", 0.5, 0.8333, 0.433], ["Si", 0.5, 0.3333, 0.433], ["Si", 0.6667, 0.6667, 0.433], ["Si", 0.8333, 0.0, 0.433], ["Si", 0.6667, 0.1667, 0.433], ["Si", 0.8333, 0.5, 0.433], ["Si", 0.0, 0.8333, 0.433], ["Si", 0.0, 0.3333, 0.433], ["C", 1.0, 0.5, 0.4194], ["C", 0.1667, 0.8333, 0.4194], ["C", 0.0, 0.0, 0.4194], ["C", 0.1667, 0.3333, 0.4194], ["C", 0.3333, 0.6667, 0.4194], ["C", 0.3333, 0.1667, 0.4194], ["C", 0.5, 0.5, 0.4194], ["C", 0.6667, 0.8333, 0.4194], ["C", 0.5, 1.0, 0.4194], ["C", 0.6667, 0.3333, 0.4194], ["C", 0.8333, 0.6667, 0.4194], ["C", 0.8333, 0.1667, 0.4194], ["Si", 1.0, 0.5, 0.3781], ["Si", 0.1667, 0.8333, 0.3781], ["Si", 0.0, 0.0, 0.3781], ["Si", 0.1667, 0.3333, 0.3781], ["Si", 0.3333, 0.6667, 0.3781], ["Si", 0.3333, 0.1667, 0.3781], ["Si", 0.5, 0.5, 0.3781], ["Si", 0.6667, 0.8333, 0.3781], ["Si", 0.5, 1.0, 0.3781], ["Si", 0.6667, 0.3333, 0.3781], ["Si", 0.8333, 0.6667, 0.3781], ["Si", 0.8333, 0.1667, 0.3781], ["C", 0.1667, 0.6667, 0.3643], ["C", 0.3333, 0.0, 0.3643], ["C", 0.1667, 0.1667, 0.3643], ["C", 0.3333, 0.5, 0.3643], ["C", 0.5, 0.8333, 0.3643], ["C", 0.5, 0.3333, 0.3643], ["C", 0.6667, 0.6667, 0.3643], ["C", 0.8333, 0.0, 0.3643], ["C", 0.6667, 0.1667, 0.3643], ["C", 0.8333, 0.5, 0.3643], ["C", 0.0, 0.8333, 0.3643], ["C", 0.0, 0.3333, 0.3643], ["H", 0.1667, 0.6667, 0.341], ["H", 0.3333, 0.0, 0.341], ["H", 0.1667, 0.1667, 0.341], ["H", 0.3333, 0.5, 0.341], ["H", 0.5, 0.8333, 0.341], ["H", 0.5, 0.3333, 0.341], ["H", 0.6667, 0.6667, 0.341], ["H", 0.8333, 0.0, 0.341], ["H", 0.6667, 0.1667, 0.341], ["H", 0.8333, 0.5, 0.341], ["H", 0.0, 0.8333, 0.341], ["H", 0.0, 0.3333, 0.341], ["Si", 0.0006, 0.499, 0.9992], ["Si", 0.1695, 0.8317, 0.0005], ["Si", 0.0024, 0.9986, 0.9969], ["Si", 0.1692, 0.3328, 0.9986], ["Si", 0.3353, 0.6641, 0.0004], ["Si", 0.3385, 0.1681, 0.9982], ["Si", 0.5067, 0.503, 0.0006], ["Si", 0.668, 0.833, 0.0013], ["Si", 0.4999, 0.9964, 0.0005], ["Si", 0.6688, 0.3353, 0.9989], ["Si", 0.8348, 0.6662, 0.9999], ["Si", 0.8339, 0.1678, 0.9981], ["C", 0.1678, 0.664, 0.0138], ["C", 0.3351, 0.0004, 0.0137], ["C", 0.1685, 0.1649, 0.0122], ["C", 0.3355, 0.4985, 0.0138], ["C", 0.5003, 0.8313, 0.0146], ["C", 0.5027, 0.3334, 0.0136], ["C", 0.6713, 0.6689, 0.0149], ["C", 0.8372, 0.0018, 0.0126], ["C", 0.667, 0.1667, 0.0131], ["C", 0.8351, 0.4996, 0.0135], ["C", 0.002, 0.8337, 0.0131], ["C", 0.0015, 0.3331, 0.0129], ["Si", 0.1666, 0.6658, 0.0548], ["Si", 0.3336, 0.0006, 0.0547], ["Si", 0.1668, 0.166, 0.0538], ["Si", 0.3334, 0.4994, 0.0547], ["Si", 0.4998, 0.8329, 0.0552], ["Si", 0.5002, 0.3329, 0.0545], ["Si", 0.6676, 0.667, 0.0552], ["Si", 0.8349, 0.0009, 0.0541], ["Si", 0.6669, 0.1669, 0.0543], ["Si", 0.8335, 0.4998, 0.0546], ["Si", 0.0002, 0.8339, 0.0544], ["Si", 0.0002, 0.3332, 0.0542], ["C", 0.1667, 0.5, 0.0685], ["C", 0.3333, 0.8333, 0.0685], ["C", 0.1667, 1.0, 0.0685], ["C", 0.3333, 0.3333, 0.0685], ["C", 0.5, 0.6667, 0.0685], ["C", 0.5, 0.1667, 0.0685], ["C", 0.6667, 0.5, 0.0685], ["C", 0.8333, 0.8333, 0.0685], ["C", 0.6667, 1.0, 0.0685], ["C", 0.8333, 0.3333, 0.0685], ["C", 0.0, 0.6667, 0.0685], ["C", 0.0, 0.1667, 0.0685], ["Si", 0.1667, 0.5, 0.1098], ["Si", 0.3333, 0.8333, 0.1098], ["Si", 0.1667, 1.0, 0.1098], ["Si", 0.3333, 0.3333, 0.1098], ["Si", 0.5, 0.6667, 0.1098], ["Si", 0.5, 0.1667, 0.1098], ["Si", 0.6667, 0.5, 0.1098], ["Si", 0.8333, 0.8333, 0.1098], ["Si", 0.6667, 1.0, 0.1098], ["Si", 0.8333, 0.3333, 0.1098], ["Si", 0.0, 0.6667, 0.1098], ["Si", 0.0, 0.1667, 0.1098], ["C", 0.1667, 0.6667, 0.1236], ["C", 0.3333, 0.0, 0.1236], ["C", 0.1667, 0.1667, 0.1236], ["C", 0.3333, 0.5, 0.1236], ["C", 0.5, 0.8333, 0.1236], ["C", 0.5, 0.3333, 0.1236], ["C", 0.6667, 0.6667, 0.1236], ["C", 0.8333, 0.0, 0.1236], ["C", 0.6667, 0.1667, 0.1236], ["C", 0.8333, 0.5, 0.1236], ["C", 0.0, 0.8333, 0.1236], ["C", 0.0, 0.3333, 0.1236], ["Si", 0.1667, 0.6667, 0.1648], ["Si", 0.3333, 0.0, 0.1648], ["Si", 0.1667, 0.1667, 0.1648], ["Si", 0.3333, 0.5, 0.1648], ["Si", 0.5, 0.8333, 0.1648], ["Si", 0.5, 0.3333, 0.1648], ["Si", 0.6667, 0.6667, 0.1648], ["Si", 0.8333, 0.0, 0.1648], ["Si", 0.6667, 0.1667, 0.1648], ["Si", 0.8333, 0.5, 0.1648], ["Si", 0.0, 0.8333, 0.1648], ["Si", 0.0, 0.3333, 0.1648], ["C", 1.0, 0.5, 0.1784], ["C", 0.1667, 0.8333, 0.1784], ["C", 0.0, 0.0, 0.1784], ["C", 0.1667, 0.3333, 0.1784], ["C", 0.3333, 0.6667, 0.1784], ["C", 0.3333, 0.1667, 0.1784], ["C", 0.5, 0.5, 0.1784], ["C", 0.6667, 0.8333, 0.1784], ["C", 0.5, 1.0, 0.1784], ["C", 0.6667, 0.3333, 0.1784], ["C", 0.8333, 0.6667, 0.1784], ["C", 0.8333, 0.1667, 0.1784], ["Si", 1.0, 0.5, 0.2197], ["Si", 0.1667, 0.8333, 0.2197], ["Si", 0.0, 0.0, 0.2197], ["Si", 0.1667, 0.3333, 0.2197], ["Si", 0.3333, 0.6667, 0.2197], ["Si", 0.3333, 0.1667, 0.2197], ["Si", 0.5, 0.5, 0.2197], ["Si", 0.6667, 0.8333, 0.2197], ["Si", 0.5, 1.0, 0.2197], ["Si", 0.6667, 0.3333, 0.2197], ["Si", 0.8333, 0.6667, 0.2197], ["Si", 0.8333, 0.1667, 0.2197], ["C", 0.1667, 0.6667, 0.2334], ["C", 0.3333, 0.0, 0.2334], ["C", 0.1667, 0.1667, 0.2334], ["C", 0.3333, 0.5, 0.2334], ["C", 0.5, 0.8333, 0.2334], ["C", 0.5, 0.3333, 0.2334], ["C", 0.6667, 0.6667, 0.2334], ["C", 0.8333, 0.0, 0.2334], ["C", 0.6667, 0.1667, 0.2334], ["C", 0.8333, 0.5, 0.2334], ["C", 0.0, 0.8333, 0.2334], ["C", 0.0, 0.3333, 0.2334], ["H", 0.1667, 0.6667, 0.2568], ["H", 0.3333, 0.0, 0.2568], ["H", 0.1667, 0.1667, 0.2568], ["H", 0.3333, 0.5, 0.2568], ["H", 0.5, 0.8333, 0.2568], ["H", 0.5, 0.3333, 0.2568], ["H", 0.6667, 0.6667, 0.2568], ["H", 0.8333, 0.0, 0.2568], ["H", 0.6667, 0.1667, 0.2568], ["H", 0.8333, 0.5, 0.2568], ["H", 0.0, 0.8333, 0.2568], ["H", 0.0, 0.3333, 0.2568], ["In", 0.8581, 0.7881, 0.7326], ["La", 0.9189, 0.6191, 0.6691], ["O", 0.1863, 0.0111, 0.6889], ["O", 0.337, 0.1773, 0.6344], ["O", 0.2791, 0.5663, 0.8228], ["In", 0.7675, 0.2081, 0.7846], ["O", 0.2023, 0.987, 0.8713], ["O", 0.1758, 0.8276, 0.9653], ["O", 0.1882, 0.4967, 0.9122], ["In", 0.5108, 0.3517, 0.6622], ["O", 0.7852, 0.7615, 0.776], ["O", 0.4388, 0.5054, 0.7731], ["O", 0.8354, 0.1689, 0.6341], ["La", 0.7428, 0.0064, 0.864], ["La", 0.4309, 0.3103, 0.7959], ["O", 0.8239, 0.6743, 0.6322], ["O", 0.6649, 0.5157, 0.6904], ["O", 0.5362, 0.68, 0.9093], ["O", 0.4264, 0.6668, 0.7179], ["O", 0.2953, 0.7388, 0.7771], ["O", 0.0145, 0.7123, 0.9148], ["O", 0.1419, 0.6869, 0.6921], ["O", 0.6682, 0.3393, 0.6332], ["In", 0.3645, 0.4468, 0.729], ["O", 0.383, 0.9565, 0.7342], ["O", 0.8304, 0.175, 0.9629], ["O", 0.9978, 0.5028, 0.9631], ["O", 0.9995, 0.5019, 0.6332], ["La", 0.32, 0.6387, 0.8728], ["In", 0.2434, 0.2128, 0.865], ["La", 0.1388, 0.6081, 0.7372], ["La", 0.2024, 0.9924, 0.9288], ["O", 0.4971, 0.9841, 0.9651], ["In", 0.8324, 0.512, 0.9341], ["O", 0.7572, 0.8351, 0.7003], ["La", 0.378, 0.4277, 0.9287], ["O", 0.341, 0.373, 0.684], ["O", 0.6717, 0.8333, 0.6334], ["In", 0.2697, 0.0747, 0.73], ["O", 0.3875, 0.4478, 0.8716], ["In", 0.8312, 0.5847, 0.7894], ["O", 0.7232, 0.9966, 0.914], ["In", 0.977, 0.1838, 0.7348], ["O", 0.8254, 0.828, 0.8763], ["O", 0.563, 0.7624, 0.846], ["In", 0.6179, 0.6171, 0.868], ["O", 0.1577, 0.3289, 0.6345], ["In", 0.1682, 0.6597, 0.9365], ["O", 0.9777, 0.4912, 0.7868], ["In", 0.8231, 0.9796, 0.6638], ["La", 0.7115, 0.3498, 0.8601], ["O", 0.8305, 0.344, 0.9076], ["O", 0.0607, 0.5737, 0.8539], ["O", 0.1459, 0.3935, 0.7333], ["O", 0.6622, 0.8298, 0.966], ["In", 0.5052, 0.8212, 0.937], ["La", 0.5032, 0.7098, 0.7973], ["La", 0.055, 0.3317, 0.8257], ["La", 0.6289, 0.1527, 0.9291], ["O", 0.5012, 0.0147, 0.6325], ["O", 0.5024, 0.4999, 0.6322], ["In", 0.1436, 0.6567, 0.8119], ["La", 0.5845, 0.9214, 0.729], ["O", 0.4569, 0.2388, 0.8447], ["O", 0.3497, 0.6813, 0.6359], ["O", 0.268, 0.0614, 0.7778], ["O", 0.1902, 0.2073, 0.8202], ["O", 0.001, 0.9881, 0.9608], ["O", 0.9489, 0.1667, 0.7832], ["La", 0.0027, 0.2561, 0.9229], ["O", 0.7259, 0.5562, 0.833], ["O", 0.3476, 0.1686, 0.9627], ["O", 0.6761, 0.3426, 0.9632], ["O", 0.776, 0.1813, 0.738], ["O", 0.2006, 0.197, 0.91], ["O", 0.8977, 0.6179, 0.7383], ["La", 0.6772, 0.3537, 0.7247], ["O", 0.9991, 0.1878, 0.8677], ["La", 0.5113, 0.656, 0.669], ["O", 0.5177, 0.1875, 0.6873], ["In", 0.0089, 0.351, 0.661], ["O", 0.7934, 0.2217, 0.8302], ["O", 0.5243, 0.5154, 0.9661], ["La", 0.7932, 0.8043, 0.9285], ["O", 0.8311, 0.6638, 0.9644], ["O", 0.3428, 0.8259, 0.9112], ["O", 0.6714, 0.3487, 0.7796], ["O", 0.5959, 0.9786, 0.7824], ["In", 0.3933, 0.015, 0.8488], ["In", 0.6681, 0.1741, 0.6604], ["O", 0.7045, 0.5239, 0.8981], ["La", 0.0287, 0.9907, 0.7938], ["O", 0.1717, 0.3346, 0.9634], ["In", 0.3894, 0.9604, 0.784], ["O", 0.3363, 0.6629, 0.9646], ["O", 0.0277, 0.7725, 0.8097], ["O", 0.1512, 0.8268, 0.634], ["O", 0.999, 0.0119, 0.6353], ["O", 0.4238, 0.2885, 0.7394], ["O", 0.849, 0.3637, 0.6846], ["In", 0.1756, 0.1701, 0.6639], ["O", 0.6336, 0.9835, 0.6815], ["La", 0.3191, 0.9024, 0.6701], ["La", 0.9865, 0.746, 0.8644], ["O", 0.576, 0.0996, 0.8773], ["O", 0.0315, 0.0123, 0.7414], ["O", 0.9917, 0.1697, 0.6862]]}, "structure_after_r2scan": {"lattice_angstrom": [[9.228, 5.328, 0.0], [-9.228, 5.328, 0.0], [0.0, 0.0, 45.846]], "sites_fractional": [["Si", 0.0003, 0.5027, 0.5978], ["Si", 0.1624, 0.8327, 0.5988], ["Si", 0.9991, 0.0012, 0.5991], ["Si", 0.1658, 0.3348, 0.5985], ["Si", 0.335, 0.6707, 0.6005], ["Si", 0.3335, 0.1684, 0.5985], ["Si", 0.5, 0.5011, 0.5972], ["Si", 0.6659, 0.8338, 0.5979], ["Si", 0.4987, 0.0023, 0.5977], ["Si", 0.6674, 0.337, 0.5977], ["Si", 0.8309, 0.6703, 0.5976], ["Si", 0.8326, 0.1672, 0.5975], ["C", 0.1671, 0.6676, 0.5846], ["C", 0.33, 0.9998, 0.5844], ["C", 0.1657, 0.1673, 0.5848], ["C", 0.3313, 0.5013, 0.5848], ["C", 0.499, 0.8346, 0.5844], ["C", 0.4992, 0.3332, 0.5838], ["C", 0.6636, 0.6673, 0.5832], ["C", 0.8327, 0.0006, 0.5844], ["C", 0.6668, 0.1686, 0.5841], ["C", 0.8331, 0.5024, 0.584], ["C", 0.9981, 0.8356, 0.584], ["C", 0.9989, 0.3338, 0.5843], ["Si", 0.1676, 0.6674, 0.5435], ["Si", 0.3327, 0.0001, 0.5433], ["Si", 0.1668, 0.1669, 0.5434], ["Si", 0.3331, 0.5009, 0.5435], ["Si", 0.4998, 0.8334, 0.5434], ["Si", 0.5001, 0.3334, 0.543], ["Si", 0.6665, 0.6672, 0.5428], ["Si", 0.8336, 0.0002, 0.5432], ["Si", 0.6672, 0.1674, 0.543], ["Si", 0.8337, 0.5009, 0.5431], ["Si", 0.0003, 0.8344, 0.5432], ["Si", 0.0003, 0.3338, 0.5431], ["C", 0.1667, 0.5, 0.5292], ["C", 0.3333, 0.8333, 0.5292], ["C", 0.1667, 1.0, 0.5292], ["C", 0.3333, 0.3333, 0.5292], ["C", 0.5, 0.6667, 0.5292], ["C", 0.5, 0.1667, 0.5292], ["C", 0.6667, 0.5, 0.5292], ["C", 0.8333, 0.8333, 0.5292], ["C", 0.6667, 1.0, 0.5292], ["C", 0.8333, 0.3333, 0.5292], ["C", 0.0, 0.6667, 0.5292], ["C", 0.0, 0.1667, 0.5292], ["Si", 0.1667, 0.5, 0.4879], ["Si", 0.3333, 0.8333, 0.4879], ["Si", 0.1667, 1.0, 0.4879], ["Si", 0.3333, 0.3333, 0.4879], ["Si", 0.5, 0.6667, 0.4879], ["Si", 0.5, 0.1667, 0.4879], ["Si", 0.6667, 0.5, 0.4879], ["Si", 0.8333, 0.8333, 0.4879], ["Si", 0.6667, 1.0, 0.4879], ["Si", 0.8333, 0.3333, 0.4879], ["Si", 0.0, 0.6667, 0.4879], ["Si", 0.0, 0.1667, 0.4879], ["C", 0.1667, 0.6667, 0.4741], ["C", 0.3333, 0.0, 0.4741], ["C", 0.1667, 0.1667, 0.4741], ["C", 0.3333, 0.5, 0.4741], ["C", 0.5, 0.8333, 0.4741], ["C", 0.5, 0.3333, 0.4741], ["C", 0.6667, 0.6667, 0.4741], ["C", 0.8333, 0.0, 0.4741], ["C", 0.6667, 0.1667, 0.4741], ["C", 0.8333, 0.5, 0.4741], ["C", 0.0, 0.8333, 0.4741], ["C", 0.0, 0.3333, 0.4741], ["Si", 0.1667, 0.6667, 0.433], ["Si", 0.3333, 0.0, 0.433], ["Si", 0.1667, 0.1667, 0.433], ["Si", 0.3333, 0.5, 0.433], ["Si", 0.5, 0.8333, 0.433], ["Si", 0.5, 0.3333, 0.433], ["Si", 0.6667, 0.6667, 0.433], ["Si", 0.8333, 0.0, 0.433], ["Si", 0.6667, 0.1667, 0.433], ["Si", 0.8333, 0.5, 0.433], ["Si", 0.0, 0.8333, 0.433], ["Si", 0.0, 0.3333, 0.433], ["C", 1.0, 0.5, 0.4194], ["C", 0.1667, 0.8333, 0.4194], ["C", 0.0, 0.0, 0.4194], ["C", 0.1667, 0.3333, 0.4194], ["C", 0.3333, 0.6667, 0.4194], ["C", 0.3333, 0.1667, 0.4194], ["C", 0.5, 0.5, 0.4194], ["C", 0.6667, 0.8333, 0.4194], ["C", 0.5, 1.0, 0.4194], ["C", 0.6667, 0.3333, 0.4194], ["C", 0.8333, 0.6667, 0.4194], ["C", 0.8333, 0.1667, 0.4194], ["Si", 1.0, 0.5, 0.3781], ["Si", 0.1667, 0.8333, 0.3781], ["Si", 0.0, 0.0, 0.3781], ["Si", 0.1667, 0.3333, 0.3781], ["Si", 0.3333, 0.6667, 0.3781], ["Si", 0.3333, 0.1667, 0.3781], ["Si", 0.5, 0.5, 0.3781], ["Si", 0.6667, 0.8333, 0.3781], ["Si", 0.5, 1.0, 0.3781], ["Si", 0.6667, 0.3333, 0.3781], ["Si", 0.8333, 0.6667, 0.3781], ["Si", 0.8333, 0.1667, 0.3781], ["C", 0.1667, 0.6667, 0.3643], ["C", 0.3333, 0.0, 0.3643], ["C", 0.1667, 0.1667, 0.3643], ["C", 0.3333, 0.5, 0.3643], ["C", 0.5, 0.8333, 0.3643], ["C", 0.5, 0.3333, 0.3643], ["C", 0.6667, 0.6667, 0.3643], ["C", 0.8333, 0.0, 0.3643], ["C", 0.6667, 0.1667, 0.3643], ["C", 0.8333, 0.5, 0.3643], ["C", 0.0, 0.8333, 0.3643], ["C", 0.0, 0.3333, 0.3643], ["H", 0.1667, 0.6667, 0.341], ["H", 0.3333, 0.0, 0.341], ["H", 0.1667, 0.1667, 0.341], ["H", 0.3333, 0.5, 0.341], ["H", 0.5, 0.8333, 0.341], ["H", 0.5, 0.3333, 0.341], ["H", 0.6667, 0.6667, 0.341], ["H", 0.8333, 0.0, 0.341], ["H", 0.6667, 0.1667, 0.341], ["H", 0.8333, 0.5, 0.341], ["H", 0.0, 0.8333, 0.341], ["H", 0.0, 0.3333, 0.341], ["Si", 0.9999, 0.4989, 0.9991], ["Si", 0.1689, 0.8312, 0.0003], ["Si", 0.0012, 0.9978, 0.9965], ["Si", 0.1686, 0.3324, 0.9983], ["Si", 0.3347, 0.6637, 0.0001], ["Si", 0.3379, 0.1674, 0.9978], ["Si", 0.5064, 0.5028, 0.0003], ["Si", 0.6669, 0.8322, 0.001], ["Si", 0.4992, 0.9957, 0.0004], ["Si", 0.6682, 0.335, 0.9989], ["Si", 0.834, 0.6655, 0.9999], ["Si", 0.8335, 0.1677, 0.998], ["C", 0.1665, 0.6628, 0.0138], ["C", 0.3335, 0.999, 0.0137], ["C", 0.1666, 0.1632, 0.0121], ["C", 0.3339, 0.497, 0.0137], ["C", 0.4989, 0.8299, 0.0145], ["C", 0.5006, 0.3316, 0.0136], ["C", 0.6696, 0.6674, 0.0149], ["C", 0.8352, 0.0002, 0.0126], ["C", 0.6652, 0.1651, 0.0132], ["C", 0.8337, 0.4983, 0.0137], ["C", 0.0005, 0.8322, 0.0132], ["C", 0.0001, 0.3318, 0.0129], ["Si", 0.1669, 0.6661, 0.0547], ["Si", 0.3339, 0.0009, 0.0546], ["Si", 0.167, 0.1662, 0.0537], ["Si", 0.3337, 0.4997, 0.0545], ["Si", 0.5, 0.833, 0.0551], ["Si", 0.5004, 0.3331, 0.0544], ["Si", 0.6678, 0.6673, 0.0551], ["Si", 0.835, 0.001, 0.054], ["Si", 0.667, 0.1671, 0.0543], ["Si", 0.8337, 0.5, 0.0546], ["Si", 0.0004, 0.8341, 0.0543], ["Si", 0.0005, 0.3335, 0.0541], ["C", 0.1667, 0.5, 0.0685], ["C", 0.3333, 0.8333, 0.0685], ["C", 0.1667, 1.0, 0.0685], ["C", 0.3333, 0.3333, 0.0685], ["C", 0.5, 0.6667, 0.0685], ["C", 0.5, 0.1667, 0.0685], ["C", 0.6667, 0.5, 0.0685], ["C", 0.8333, 0.8333, 0.0685], ["C", 0.6667, 1.0, 0.0685], ["C", 0.8333, 0.3333, 0.0685], ["C", 0.0, 0.6667, 0.0685], ["C", 0.0, 0.1667, 0.0685], ["Si", 0.1667, 0.5, 0.1098], ["Si", 0.3333, 0.8333, 0.1098], ["Si", 0.1667, 1.0, 0.1098], ["Si", 0.3333, 0.3333, 0.1098], ["Si", 0.5, 0.6667, 0.1098], ["Si", 0.5, 0.1667, 0.1098], ["Si", 0.6667, 0.5, 0.1098], ["Si", 0.8333, 0.8333, 0.1098], ["Si", 0.6667, 1.0, 0.1098], ["Si", 0.8333, 0.3333, 0.1098], ["Si", 0.0, 0.6667, 0.1098], ["Si", 0.0, 0.1667, 0.1098], ["C", 0.1667, 0.6667, 0.1236], ["C", 0.3333, 0.0, 0.1236], ["C", 0.1667, 0.1667, 0.1236], ["C", 0.3333, 0.5, 0.1236], ["C", 0.5, 0.8333, 0.1236], ["C", 0.5, 0.3333, 0.1236], ["C", 0.6667, 0.6667, 0.1236], ["C", 0.8333, 0.0, 0.1236], ["C", 0.6667, 0.1667, 0.1236], ["C", 0.8333, 0.5, 0.1236], ["C", 0.0, 0.8333, 0.1236], ["C", 0.0, 0.3333, 0.1236], ["Si", 0.1667, 0.6667, 0.1648], ["Si", 0.3333, 0.0, 0.1648], ["Si", 0.1667, 0.1667, 0.1648], ["Si", 0.3333, 0.5, 0.1648], ["Si", 0.5, 0.8333, 0.1648], ["Si", 0.5, 0.3333, 0.1648], ["Si", 0.6667, 0.6667, 0.1648], ["Si", 0.8333, 0.0, 0.1648], ["Si", 0.6667, 0.1667, 0.1648], ["Si", 0.8333, 0.5, 0.1648], ["Si", 0.0, 0.8333, 0.1648], ["Si", 0.0, 0.3333, 0.1648], ["C", 1.0, 0.5, 0.1784], ["C", 0.1667, 0.8333, 0.1784], ["C", 0.0, 0.0, 0.1784], ["C", 0.1667, 0.3333, 0.1784], ["C", 0.3333, 0.6667, 0.1784], ["C", 0.3333, 0.1667, 0.1784], ["C", 0.5, 0.5, 0.1784], ["C", 0.6667, 0.8333, 0.1784], ["C", 0.5, 1.0, 0.1784], ["C", 0.6667, 0.3333, 0.1784], ["C", 0.8333, 0.6667, 0.1784], ["C", 0.8333, 0.1667, 0.1784], ["Si", 1.0, 0.5, 0.2197], ["Si", 0.1667, 0.8333, 0.2197], ["Si", 0.0, 0.0, 0.2197], ["Si", 0.1667, 0.3333, 0.2197], ["Si", 0.3333, 0.6667, 0.2197], ["Si", 0.3333, 0.1667, 0.2197], ["Si", 0.5, 0.5, 0.2197], ["Si", 0.6667, 0.8333, 0.2197], ["Si", 0.5, 1.0, 0.2197], ["Si", 0.6667, 0.3333, 0.2197], ["Si", 0.8333, 0.6667, 0.2197], ["Si", 0.8333, 0.1667, 0.2197], ["C", 0.1667, 0.6667, 0.2334], ["C", 0.3333, 0.0, 0.2334], ["C", 0.1667, 0.1667, 0.2334], ["C", 0.3333, 0.5, 0.2334], ["C", 0.5, 0.8333, 0.2334], ["C", 0.5, 0.3333, 0.2334], ["C", 0.6667, 0.6667, 0.2334], ["C", 0.8333, 0.0, 0.2334], ["C", 0.6667, 0.1667, 0.2334], ["C", 0.8333, 0.5, 0.2334], ["C", 0.0, 0.8333, 0.2334], ["C", 0.0, 0.3333, 0.2334], ["H", 0.1667, 0.6667, 0.2568], ["H", 0.3333, 0.0, 0.2568], ["H", 0.1667, 0.1667, 0.2568], ["H", 0.3333, 0.5, 0.2568], ["H", 0.5, 0.8333, 0.2568], ["H", 0.5, 0.3333, 0.2568], ["H", 0.6667, 0.6667, 0.2568], ["H", 0.8333, 0.0, 0.2568], ["H", 0.6667, 0.1667, 0.2568], ["H", 0.8333, 0.5, 0.2568], ["H", 0.0, 0.8333, 0.2568], ["H", 0.0, 0.3333, 0.2568], ["In", 0.8454, 0.7777, 0.7328], ["La", 0.9096, 0.6083, 0.6688], ["O", 0.1813, 0.0097, 0.6888], ["O", 0.3349, 0.1753, 0.6344], ["O", 0.2668, 0.5583, 0.8228], ["In", 0.7599, 0.2011, 0.7846], ["O", 0.1962, 0.9794, 0.8714], ["O", 0.1738, 0.8248, 0.9653], ["O", 0.1824, 0.492, 0.9123], ["In", 0.5068, 0.3483, 0.6622], ["O", 0.7705, 0.7499, 0.7761], ["O", 0.4291, 0.4961, 0.7737], ["O", 0.8329, 0.1659, 0.6342], ["La", 0.7336, 0.0, 0.8645], ["La", 0.4213, 0.3006, 0.7958], ["O", 0.8231, 0.6748, 0.6322], ["O", 0.6622, 0.5107, 0.6907], ["O", 0.528, 0.6761, 0.9087], ["O", 0.4245, 0.6622, 0.7182], ["O", 0.2806, 0.7298, 0.7768], ["O", 0.0077, 0.71, 0.9151], ["O", 0.1341, 0.6831, 0.6928], ["O", 0.6667, 0.3377, 0.6335], ["In", 0.3592, 0.4423, 0.7291], ["O", 0.3779, 0.9534, 0.7337], ["O", 0.8277, 0.1736, 0.963], ["O", 0.9952, 0.5017, 0.9632], ["O", 0.9968, 0.4982, 0.6333], ["La", 0.3128, 0.6323, 0.8725], ["In", 0.2423, 0.2078, 0.8649], ["La", 0.1246, 0.5956, 0.7372], ["La", 0.1965, 0.9876, 0.9287], ["O", 0.4942, 0.9813, 0.965], ["In", 0.8281, 0.5078, 0.9342], ["O", 0.7524, 0.8295, 0.6999], ["La", 0.3728, 0.4276, 0.9287], ["O", 0.3376, 0.3706, 0.684], ["O", 0.6682, 0.8309, 0.6334], ["In", 0.2612, 0.0681, 0.7301], ["O", 0.3809, 0.4439, 0.8711], ["In", 0.8189, 0.5743, 0.7894], ["O", 0.7176, 0.9924, 0.9145], ["In", 0.9699, 0.1762, 0.7348], ["O", 0.8167, 0.8195, 0.876], ["O", 0.5563, 0.7554, 0.8452], ["In", 0.6108, 0.6098, 0.8675], ["O", 0.156, 0.3271, 0.6345], ["In", 0.1643, 0.6566, 0.9363], ["O", 0.963, 0.4766, 0.787], ["In", 0.8198, 0.9753, 0.6636], ["La", 0.7094, 0.3453, 0.86], ["O", 0.827, 0.3412, 0.9077], ["O", 0.0472, 0.5645, 0.8538], ["O", 0.1398, 0.3851, 0.7335], ["O", 0.6591, 0.8266, 0.9658], ["In", 0.5015, 0.819, 0.9367], ["La", 0.4926, 0.703, 0.797], ["La", 0.0457, 0.3205, 0.8261], ["La", 0.6251, 0.1507, 0.9295], ["O", 0.4975, 0.0118, 0.6327], ["O", 0.5012, 0.4985, 0.6324], ["In", 0.1292, 0.6446, 0.8115], ["La", 0.5782, 0.9171, 0.7286], ["O", 0.4487, 0.233, 0.845], ["O", 0.3458, 0.6778, 0.6358], ["O", 0.2586, 0.0529, 0.7777], ["O", 0.1779, 0.1945, 0.8209], ["O", 0.9975, 0.9855, 0.9607], ["O", 0.9401, 0.157, 0.7834], ["La", 0.9964, 0.2491, 0.9227], ["O", 0.7167, 0.5466, 0.8332], ["O", 0.3454, 0.1651, 0.9624], ["O", 0.6731, 0.3402, 0.9634], ["O", 0.7702, 0.1761, 0.738], ["O", 0.1988, 0.1941, 0.9096], ["O", 0.8849, 0.6073, 0.7392], ["La", 0.6675, 0.3454, 0.7249], ["O", 0.986, 0.1808, 0.8686], ["La", 0.5058, 0.654, 0.6688], ["O", 0.5119, 0.1816, 0.6869], ["In", 0.0057, 0.3464, 0.6609], ["O", 0.7836, 0.2119, 0.8302], ["O", 0.5223, 0.5126, 0.9658], ["La", 0.786, 0.7946, 0.9284], ["O", 0.8293, 0.6611, 0.9646], ["O", 0.3378, 0.8231, 0.911], ["O", 0.6581, 0.3371, 0.78], ["O", 0.5873, 0.9716, 0.7822], ["In", 0.3876, 0.0095, 0.849], ["In", 0.6647, 0.1697, 0.6604], ["O", 0.696, 0.5197, 0.8991], ["La", 0.0191, 0.9811, 0.7937], ["O", 0.1693, 0.332, 0.9633], ["In", 0.3805, 0.9513, 0.7832], ["O", 0.3333, 0.6601, 0.9644], ["O", 0.0148, 0.7615, 0.8095], ["O", 0.1503, 0.8248, 0.6338], ["O", 0.9971, 0.0102, 0.6351], ["O", 0.4156, 0.2819, 0.7393], ["O", 0.845, 0.3581, 0.6846], ["In", 0.1723, 0.1682, 0.6636], ["O", 0.6272, 0.9763, 0.6812], ["La", 0.314, 0.9014, 0.6704], ["La", 0.981, 0.7414, 0.8646], ["O", 0.569, 0.0978, 0.8781], ["O", 0.0204, 0.0017, 0.7413], ["O", 0.9869, 0.1649, 0.6862]]}, "definitions": "The barrier for holes is the channel's valence edge less the insulator's, and that for electrons is the insulator's conduction edge less the channel's. By our own rule, the glass's valence edge passes over one filled level for every 20 anions, which in oxides usually puts it 0.2 to 0.7 eV under the highest, and with nitrogen can put it further. Its conduction edge passes over up to as many empty levels that are spread over fewer than ten atoms.", "notes_on_the_results": {"why_null": "Most of this design's stacks have no gap, so charge can cross their interfaces and pin the line-up. The mean barriers are left null, as are those of each stack with no gap."}, "run_times": ["r²SCAN and HSE06 on the channel's crystal (8 atoms): 8 s on 16 vCPUs (Intel Xeon).", "melt, quench and vibrations of the glass with PET-MAD, 6 runs (100 atoms): 862 to 1,964 s each on 4 vCPUs (AMD EPYC, Intel Xeon).", "r²SCAN relaxation of the glass in the DFT code, 6 runs (100 atoms): 172 to 938 s each on 16 vCPUs (AMD EPYC, Intel Xeon).", "levels of the glass in the DFT code, once with HSE06 and twice with dielectric-dependent PBE0, 6 runs (100 atoms): 306 to 519 s each on 16 vCPUs (AMD EPYC, Intel Xeon).", "melt and quench of the insulator on the channel with PET-MAD, 10 runs (275 atoms): 646 to 1,618 s each on 16 vCPUs (AMD EPYC, Intel Xeon).", "r²SCAN relaxation of the stack in the DFT code, 10 runs (371 atoms): 220 to 592 s each on 16 vCPUs (AMD EPYC, Intel Xeon)."]}